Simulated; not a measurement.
{"series": "The residual resistivity of Al3Sc (L12) with Ta on sites of Sc", "what_changes": "their number", "about": "These values are gathered from the members' own records, and the series may have further members that aren't given here. A pair of members is compared in the methods that have both. The methods disagree on it if two put it in opposite orders, each by more than any stated margin, and it's otherwise too close to tell if one is within that margin. Signs are counted likewise. A percentage is null where the mean size is within the margin. Agreement between methods doesn't show that they're right.", "quantities": [{"quantity": "the residual resistivity, in µΩ·cm", "methods_and_checks": ["The Kubo–Greenwood formula on plane-wave DFT in VASP, with our own extrapolation from an added scattering rate η to none, in three random supercells of about 200 sites, with their atoms at rest after relaxations by a learned potential and then PBEsol. The cells' scatter leaves a value unsure by several per cent or more, in all the methods alike, so close members' order is unsure. We didn't calculate whether a crystal would hold so much disorder. We compared about 680 of our results with about 3 defects for each 100 sites, in PBEsol, with the dilute limit by another method and program, which they needn't match exactly. In hosts with ample carriers, about 530 defects with no spin gave a median of 0.99 times that limit, with four fifths between 0.78 and 1.22 times, and all between 0.3 and 2.5. Another 70 weak scatterers, whose limit is under 5 µΩ·cm, gave 0.8 to 2.3 times, and 34 that were run with spin 0.2 to 1.9. In semimetals and other hosts with few carriers, 46 gave 0.1 to 3.3 times. That leaves out the cases that we call unresolved and ten whose guests lay in another place, and no larger amount was compared. The functionals share these errors, so their spread is no bound on them. This method narrowly passed its lab check on crystals. r²SCAN (or PBEsol, for three with moments) was off by a factor of 1.32 on average, where our limit for passing is 1.35, against the measured residual resistivities of 21 crystals with 2 to 26% of vacancies or solutes. It gave 0.6 to 1.3 times the measured value, but 3.5 times for one nitride whose perfect crystal is unstable. It put in the right order all ten pairs that differ only in amount, and whose measured values differ by over 20%. None had interstitials or exchanged atoms, and none was of NiAl, TiN, Ru, Mo, Rh or Ir."], "members": [{"member": "2.9 for each 100 of all its sites, which is 12% of its Sc sites", "note": "In PBEsol and LDA a higher range of η moves the value by over 20%.", "r²SCAN": 13.9, "PBEsol": 13.8, "LDA": 13.6}, {"member": "5.8 for each 100 of all its sites, which is 23% of its Sc sites", "r²SCAN": 26.7, "PBEsol": 24.8, "LDA": 24.4}, {"member": "12.0 for each 100 of all its sites, which is 48% of its Sc sites", "r²SCAN": 37.2, "PBEsol": 32.7, "LDA": 32.1}], "agreement": {"margin": 2.0, "all methods": {"on_each_member's_sign": {"agree": 3, "disagree": 0}, "on_each_pair's_order": {"agree": 3, "disagree": 0}}, "PBEsol against r²SCAN": {"on_each_member's_sign": {"agree": 3, "disagree": 0}, "on_each_pair's_order": {"agree": 3, "disagree": 0}, "mean_difference": -2.17, "mean_absolute_difference_as_percent_of_the_mean_size": 8.4, "mean_absolute_difference_in_changes_between_members_as_percent_of_their_mean_size": 18.9}, "LDA against r²SCAN": {"on_each_member's_sign": {"agree": 3, "disagree": 0}, "on_each_pair's_order": {"agree": 3, "disagree": 0}, "mean_difference": -2.57, "mean_absolute_difference_as_percent_of_the_mean_size": 9.9, "mean_absolute_difference_in_changes_between_members_as_percent_of_their_mean_size": 20.6}}}]}